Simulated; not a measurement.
{"formula": "Li2Tl", "space_group": "Cmcm", "property": "Bader charges", "method": {"name": "r²SCAN, with Bader's analysis of the density", "program": "our DFT code", "known_error": "In our tests on over 100 crystals, our DFT code's and VASP's mean charges of an element differed by 0.01 e in the median, and by about 0.3 e at most, in perchlorates, where our DFT code's match a calculation with all the electrons."}, "notes": ["A Bader charge is not an oxidation state: in a salt it's usually smaller, and in an alloy it also counts how the atoms share the space.", "Our own script averages the atoms' charges, and gives any maximum of the density on a bond between two like atoms of a non-metal or metalloid to those atoms.", "Electrons between the atoms, as in an electride, count as an atom's unless the density has a maximum there.", "The values leave out spin–orbit coupling."], "caution": "The crystal's structure or ground state is in some doubt; see the notes after the results.", "values": {"mean_charges_e": {"Li": 0.85, "Tl": -1.7}, "mean_basin_volumes_Å3": {"Li": 4.1, "Tl": 48.6}}, "structure": {"cell": {"a": 4.724, "b": 10.07, "c": 4.78}, "sites": [["Li", "4c", 0, 0.0835, 0.25], ["Li", "4c", 0, 0.7424, 0.25], ["Tl", "4c", 0, 0.405, 0.25]], "relaxed_in": "r²SCAN", "starting_structure": "a calculated one from the Materials Project"}, "ground_state": {"method": "r²SCAN", "program": "our DFT code", "energy_above_hull_meV_per_atom": 0, "magnetic_order": "none"}, "notes_on_the_results": {"notes": ["The remaining notes are on the crystal's structure and ground state.", "Learned potentials relaxed some other structures of this formula and put them higher, and DFT didn't calculate them, so one may still be lower."]}, "run_times": {"this_property": ["Our DFT code, r²SCAN single point with Bader charges (6 atoms, 864 k-points): 11 s on 4 vCPUs (AMD EPYC)."]}}